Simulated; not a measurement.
{"formula": "Mg2Pd3Cu", "space_group": "P4/mmm", "property": "electric field gradients and quadrupole couplings", "method": {"name": "r²SCAN", "program": "dft", "known_error": "In our tests on 74 crystals, 83 quadrupole couplings of various elements lay typically 10% from the measured ones, and within 25% four times in five, though small ones can be far off."}, "notes": ["The gradients are for atoms at rest. Vzz is the tensor's principal value of largest size. A coupling is the size of eQVzz/h, for the isotope's tabulated quadrupole moment Q (Stone, IAEA, INDC(NDS)-0833, 2021). A site's number counts its element's sites in the structure's order."], "caution": "Some of these results are doubtful; see the notes after them.", "values": {"sites": {"Mg": {"Vzz_1e21_V_per_m2": 0.13, "asymmetry": 0.0, "isotope": "25Mg", "quadrupole_coupling_size_MHz": 0.615, "highest_NQR_line_MHz": 0.185}, "Pd1": {"Vzz_1e21_V_per_m2": null}, "Pd2": {"Vzz_1e21_V_per_m2": null}, "Cu": {"Vzz_1e21_V_per_m2": 1.2, "asymmetry": 0.0, "Vzz_axis": "along c (towards a neighbouring Mg)", "isotope": "63Cu", "quadrupole_coupling_size_MHz": 6.36, "highest_NQR_line_MHz": 3.18}}}, "structure": {"cell": {"a": 3.125, "c": 9.064}, "sites": [["Mg", "2g", 0, 0, 0.1768], ["Pd", "1c", 0.5, 0.5, 0], ["Pd", "2h", 0.5, 0.5, 0.3448], ["Cu", "1b", 0, 0, 0.5]], "relaxed_in": "r²SCAN", "starting_structure": "a calculated one from the Alexandria database"}, "ground_state": {"method": "r²SCAN", "program": "dft", "energy_above_hull_meV_per_atom": 13, "magnetic_order": "none"}, "notes_on_the_results": {"notes": ["In 10²¹ V/m², Vzz comes out as −0.98 (asymmetry 0.00) at Pd1 and +0.12 (asymmetry 0.00) at Pd2. That isn't given as a value, since it changes much with the k-points.", "By Löwdin's projections, Cu's d orbitals hold 9.81 electrons, and dxy + dx²−y² − (dxz + dyz)/2 − dz² is +0.01, with z along the axis of Vzz. These counts move charge from anions to cations, so they compare only between sites with like neighbours, and to about 0.03 electron. A positive imbalance makes Vzz more positive, but uneven p orbitals, which aren't counted, often outweigh it.", "At Mg, a coarser mesh of k-points may change the gradient by up to a quarter, or by 0.04 × 10²¹ V/m² where it is small.", "The remaining notes are on the crystal's structure and ground state.", "The crystal lies 13 meV per atom above another structure of this formula, one from Alexandria in space group P-3m1."]}, "run_times": {"this_property": ["r²SCAN single point with electric field gradients (6 atoms, 4,332 k-points): 7 s on 16 vCPUs (AMD EPYC).", "r²SCAN single point with electric field gradients (6 atoms, 2,000 k-points): 27 s on 4 vCPUs (Intel Xeon).", "r²SCAN single point (6 atoms, 968 k-points): 21 s on 4 vCPUs (Intel Xeon).", "Together these used 5.1 vCPU-minutes."]}}